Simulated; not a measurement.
{"series": "Impurities in place of O at interface 1, in a stack of amorphous SiO₂ between TaN(001) electrodes with 4.0 more O per nm², by the element", "what_changes": "the element", "about": "These values are gathered from the members' own records, and the series may have further members that aren't given here. A pair of members is compared in the methods that have both. The methods disagree on it if two put it in opposite orders, each by more than any stated margin, and it's otherwise too close to tell if one is within that margin. Signs are counted likewise. A percentage is null where the mean size is within the margin. Agreement between methods doesn't show that they're right.", "quantities": [{"quantity": "the formation energy at the electrode's Fermi level, with atoms from their elements, in eV", "methods_and_checks": ["Plane-wave PAW DFT, with waves that fade out about a cutoff of 510 eV and end at 561, a shifted 2×2×1 k-mesh and 0.2 eV of Gaussian smearing, extrapolated to none. The meta-GGA r²SCAN relaxed all the atoms, and so did the screened hybrid HSE06 for a defect that was put over 3.5 Å into the oxide. The other values, with the meta-GGA LAK's and the GGA PBEsol's, are single points on r²SCAN's structures. Each functional's last run had a search for lower electronic states, and a free spin unless a note says otherwise. A hybrid gives the oxide the widest gap of these, and is the least suited to the metal. Against 10 measured barriers for electrons, in stacks with stoichiometric interfaces, HSE06 was 1.34 eV off on average (42% of their size), mostly too low. That failed our check, as it did no better between like cases than predicting no change. Against 8 measured barriers for electrons, in stacks with oxidised interfaces, HSE06 was 0.80 eV off on average (25% of their size), mostly too low. That failed our check, as it did no better between like cases than predicting no change. A defect's shift of the barrier had the measured sign in 9 of 9 cases in HSE06, as a median over sites, though 7 of those medians were under 0.1 eV. No formation energy or size of a shift was checked. The cell is neutral, so any charge on the defect comes from the electrodes, whose Fermi level sets it. Every value is for this cell's 8.0 × 10¹³ defects per cm², with no correction to a lone defect. Inside the oxide that density favours smaller charges, lowers a positive defect's levels and raises a negative one's. No value has vibrations or temperature. The site lies 2.2 Å from the electrode's outer plane at interface 1, where O275 had one Si and one Ta."], "members": [{"member": "C", "note": "The defect's forces on r²SCAN's structure reach 0.8 eV/Å in PBEsol, so a relaxation of its own would lower that energy.", "HSE06": 6.2, "LAK": 6.17, "r²SCAN": 6.11, "PBEsol": 6.22}, {"member": "Cl", "HSE06": 2.7, "LAK": 2.86, "r²SCAN": 2.76, "PBEsol": 2.58}, {"member": "F", "HSE06": 0.16, "LAK": 0.39, "r²SCAN": 0.3, "PBEsol": 0.29}, {"member": "H", "HSE06": 4.59, "LAK": 4.92, "r²SCAN": 4.84, "PBEsol": 4.52}, {"member": "N", "HSE06": 2.96, "LAK": 2.8, "r²SCAN": 2.79, "PBEsol": 2.75}], "agreement": {"margin": 0.05, "all methods": {"on_each_member's_sign": {"agree": 5, "disagree": 0}, "on_each_pair's_order": {"agree": 9, "disagree": 1}}, "LAK against HSE06": {"on_each_member's_sign": {"agree": 5, "disagree": 0}, "on_each_pair's_order": {"agree": 9, "disagree": 1}, "mean_difference": 0.106, "mean_absolute_difference_as_percent_of_the_mean_size": 5.5, "mean_absolute_difference_in_changes_between_members_as_percent_of_their_mean_size": 8.9}, "r²SCAN against HSE06": {"on_each_member's_sign": {"agree": 5, "disagree": 0}, "on_each_pair's_order": {"agree": 9, "disagree": 0, "too_close_to_tell": 1}, "mean_difference": 0.038, "mean_absolute_difference_as_percent_of_the_mean_size": 4.3, "mean_absolute_difference_in_changes_between_members_as_percent_of_their_mean_size": 7.7}, "PBEsol against HSE06": {"on_each_member's_sign": {"agree": 5, "disagree": 0}, "on_each_pair's_order": {"agree": 10, "disagree": 0}, "mean_difference": -0.05, "mean_absolute_difference_as_percent_of_the_mean_size": 3.3, "mean_absolute_difference_in_changes_between_members_as_percent_of_their_mean_size": 5.9}}}, {"quantity": "the shift of the electron barrier at the nearer interface, in eV", "methods_and_checks": ["Plane-wave PAW DFT, with waves that fade out about a cutoff of 510 eV and end at 561, a shifted 2×2×1 k-mesh and 0.2 eV of Gaussian smearing, extrapolated to none. The meta-GGA r²SCAN relaxed all the atoms, and so did the screened hybrid HSE06 for a defect that was put over 3.5 Å into the oxide. The other values, with the meta-GGA LAK's and the GGA PBEsol's, are single points on r²SCAN's structures. Each functional's last run had a search for lower electronic states, and a free spin unless a note says otherwise. A hybrid gives the oxide the widest gap of these, and is the least suited to the metal. Against 10 measured barriers for electrons, in stacks with stoichiometric interfaces, HSE06 was 1.34 eV off on average (42% of their size), mostly too low. That failed our check, as it did no better between like cases than predicting no change. Against 8 measured barriers for electrons, in stacks with oxidised interfaces, HSE06 was 0.80 eV off on average (25% of their size), mostly too low. That failed our check, as it did no better between like cases than predicting no change. A defect's shift of the barrier had the measured sign in 9 of 9 cases in HSE06, as a median over sites, though 7 of those medians were under 0.1 eV. No formation energy or size of a shift was checked. The cell is neutral, so any charge on the defect comes from the electrodes, whose Fermi level sets it. Every value is for this cell's 8.0 × 10¹³ defects per cm², with no correction to a lone defect. Inside the oxide that density favours smaller charges, lowers a positive defect's levels and raises a negative one's. No value has vibrations or temperature. The site lies 2.2 Å from the electrode's outer plane at interface 1, where O275 had one Si and one Ta."], "members": [{"member": "C", "note": "The defect's forces on r²SCAN's structure reach 0.8 eV/Å in PBEsol, so a relaxation of its own would lower that energy.", "HSE06": 0.2, "LAK": 0.21, "r²SCAN": 0.2, "PBEsol": 0.19}, {"member": "Cl", "HSE06": -0.43, "LAK": -0.42, "r²SCAN": -0.41, "PBEsol": -0.38}, {"member": "F", "HSE06": -0.34, "LAK": -0.33, "r²SCAN": -0.32, "PBEsol": -0.29}, {"member": "H", "HSE06": -0.23, "LAK": -0.23, "r²SCAN": -0.22, "PBEsol": -0.19}, {"member": "N", "HSE06": -0.03, "LAK": -0.02, "r²SCAN": -0.02, "PBEsol": -0.02}], "agreement": {"margin": 0.02, "all methods": {"on_each_member's_sign": {"agree": 4, "disagree": 0, "too_close_to_tell": 1}, "on_each_pair's_order": {"agree": 10, "disagree": 0}}, "LAK against HSE06": {"on_each_member's_sign": {"agree": 4, "disagree": 0, "too_close_to_tell": 1}, "on_each_pair's_order": {"agree": 10, "disagree": 0}, "mean_difference": 0.008, "mean_absolute_difference_as_percent_of_the_mean_size": 3.3, "mean_absolute_difference_in_changes_between_members_as_percent_of_their_mean_size": 1.3}, "r²SCAN against HSE06": {"on_each_member's_sign": {"agree": 4, "disagree": 0, "too_close_to_tell": 1}, "on_each_pair's_order": {"agree": 10, "disagree": 0}, "mean_difference": 0.012, "mean_absolute_difference_as_percent_of_the_mean_size": 4.9, "mean_absolute_difference_in_changes_between_members_as_percent_of_their_mean_size": 3.2}, "PBEsol against HSE06": {"on_each_member's_sign": {"agree": 4, "disagree": 0, "too_close_to_tell": 1}, "on_each_pair's_order": {"agree": 10, "disagree": 0}, "mean_difference": 0.028, "mean_absolute_difference_as_percent_of_the_mean_size": 13.0, "mean_absolute_difference_in_changes_between_members_as_percent_of_their_mean_size": 10.2}}}]}